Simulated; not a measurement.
{"formula": "ScSbTe3", "space_group": "Pnma", "property": "point defect", "of": {"defect": "Sb on Sc's site"}, "method": {"name": "HSE06 supercell at one k-point, with the atoms held where r²SCAN+rVV10 left them after a search in PBEsol, and corrected for its size", "program": "VASP 6.6.1, with our DFT code for the band gap and the permittivities, and pydefect 0.10.1 for the correction", "known_error": "This sort of defect wasn't checked systematically, but donors' levels deeper than 0.1 eV were 0.3 eV from measured ones on average, and anion vacancies' 0.5 eV."}, "notes": ["Charges from +2 to 0 were calculated, in a supercell of 60 atoms whose images lie 10.5 Å apart. There, at one mean-value k-point, away from Γ, VASP relaxed ten defect structures with PBEsol, and then, with r²SCAN+rVV10, the best at each charge that the defect held. A relaxation stops, often at its first step in the second functional, once it is predicted to gain under 4 meV more in the first or 8 meV in the second, and that gain is counted. One that runs out of steps may have up to 50 meV left. The size correction (after Kumagai and Oba) uses a static permittivity of 19 to 35 by axis.", "Only the nearest neighbours are listed, so longer bonds may be left out.", "The remaining notes are on the crystal's structure and ground state.", "Without spin–orbit coupling, a narrow gap in r²SCAN+rVV10 of a compound of Sb, Te, Hg or Tl can be too wide as well as too narrow.", "With spin–orbit coupling a gap in r²SCAN+rVV10 is usually too narrow, so it needn't be nearer the real one than the gap without."], "caution": "Some of these results are doubtful; see the notes after them.", "structure": {"cell": {"a": 10.54, "b": 4.187, "c": 14.708}, "sites": [["Sc", "4c", 0.1518, 0.25, 0.0357], ["Sb", "4c", 0.047, 0.25, 0.6447], ["Te", "4c", 0.1666, 0.25, 0.4688], ["Te", "4c", 0.2885, 0.25, 0.2102], ["Te", "4c", 0.4944, 0.25, 0.6212]], "relaxed_in": "r²SCAN+rVV10", "starting_structure": "a calculated one from the Alexandria database"}, "values": {"host_band_gap_eV": 1.15, "stable_charges": [0], "further_charges_may_be_stable": true, "transition_levels": []}, "ground_state": {"method": "r²SCAN+rVV10", "program": "our DFT code", "energy_above_hull_meV_per_atom": 21, "magnetic_order": "none"}, "notes_on_the_results": {"notes": ["VASP then ran HSE06 on one of the defect's structures and on the perfect cell, with the atoms held. Those are the states that were stable in r²SCAN or might become so, and the hybrid hasn't tested any other charge. The valence-band top is the perfect cell's highest level, moved by r²SCAN's step from its k-point to the true top, and the gap of 1.2 eV is HSE06's by our DFT code. These values leave out spin–orbit coupling, which narrows the ground state's gap by 0.16 eV.", "The defect is neutral at every Fermi level, with no level found in the gap. No positive state was found to be stable in the gap. No negative state was found to be stable in the gap.", "Counting from the valence-band top, the study from r²SCAN+rVV10's energies, in the same gap, has no level in the gap.", "At a charge of 0, it has 6 Te at 2.90 to 3.18 Å, where Sc had 6 Te at 2.84 to 3.00 Å.", "No run was made at a negative charge, since the search stops where PBEsol shows no level of the defect's own for more electrons, so such a state isn't ruled out.", "The remaining notes are on the crystal's structure and ground state.", "The ground state's band edges weren't searched for again with spin–orbit coupling, so its gap with that may be too wide."]}, "run_times": {"this_property": ["Our DFT code, r²SCAN single point, 2 runs (20 atoms): 11 s (16 k-points) and 35 s (60 k-points) on 4 vCPUs.", "Our DFT code, r²SCAN single point with band energies, 2 runs (20 atoms, 48 k-points): 9 s (bands at 12 k-points) and 27 s (bands at 75 k-points) on 16 vCPUs (AMD EPYC).", "Our DFT code, r²SCAN single point with band energies (20 atoms, 32 k-points, bands at 4 k-points): 28 s on 4 vCPUs (Intel Xeon 6975P-C).", "Our DFT code, HSE06 single point with band energies (20 atoms, 24 k-points, bands at 5 k-points): 6.2 min on 32 vCPUs (AMD EPYC).", "Our DFT code, r²SCAN DFPT Γ-point phonons, permittivity and Born charges with their ground state (20 atoms, 48 k-points, 180-point k-mesh for the density and further k-points of its own for the field's response): 19 s on one H100 GPU.", "Our DFT code, r²SCAN DFPT Γ-point phonons with their ground state (20 atoms, 144 k-points): 6.0 min on 16 vCPUs (AMD EPYC).", "pydefect, finite-size charge corrections, 5 runs: 2 to 3 s each on 4 vCPUs, summing to 14 s.", "Its runs, timed or not, include those on the perfect crystal, and the semilocal search for the defect's structures."]}}